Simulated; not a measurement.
{"formula": "Sc4Pt3", "space_group": "R-3m", "property": "plasma frequency and Fermi velocity", "method": {"name": "r²SCAN", "program": "The DFT code and BoltzTraP2 26.3.1", "known_error": "In our tests on 28 metals, its plasma frequencies missed the measured ones by 13% in the median and were mostly too high, most of all in the magnets Fe and FeSn, at 1.7 and 2.6 times the measured."}, "notes": ["BoltzTraP2 interpolated the bands from 396 irreducible k-points. The sums over the Fermi surface are at 300 K, without spin–orbit coupling. The plasma frequency is Drude's, unscreened. All electrons are taken to have one mean free path λ, which isn't calculated. Correlations that make electrons heavier are left out."], "values": {"plasma_frequency_eV": 2.99, "rms_fermi_velocity_1e5_m_per_s": 3.76, "resistivity_times_mean_free_path_1e-16_ohm_m2": 22.2, "lowest_plasma_frequency_eV": 2.9, "highest_plasma_frequency_eV": 3.03, "resistivity_times_mean_free_path_along_best_axis_1e-16_ohm_m2": 21.6, "resistivity_times_mean_free_path_along_worst_axis_1e-16_ohm_m2": 23.4}, "structure": {"cell": {"a": 4.596, "c": 22.369}, "sites": [["Sc", "6c", 0, 0, 0.1272], ["Sc", "6c", 0, 0, 0.3777], ["Pt", "3a", 0, 0, 0], ["Pt", "6c", 0, 0, 0.2505]], "relaxed_in": "r²SCAN", "starting_structure": "a calculated one from the Alexandria database"}, "ground_state": {"method": "r²SCAN", "program": "dft", "energy_above_hull_meV_per_atom": 4, "magnetic_order": "none"}, "notes_on_the_results": {"notes": ["The plasma frequency is 3.03 eV in the ab plane and 2.90 along c, with a root mean square of 2.99. On their own k-mesh, these sums have 0.47 states per eV and atom at the Fermi level.", "The resistivity times λ is 21.6 × 10⁻¹⁶ Ω m² in the ab plane and 23.4 along c, with a harmonic mean of 22.2."]}, "run_times": {"this_property": ["r²SCAN single point with band energies, 2 runs (7 atoms, 392 k-points): 12 s (bands at 58 k-points) and 18 s (bands at 144 k-points) on 4 vCPUs (AMD EPYC).", "r²SCAN single point with band energies, 3 runs (7 atoms, 392 k-points): from 9 s (bands at 396 k-points) to 12 s (bands at 320 k-points) on 16 vCPUs (AMD EPYC), summing to 33 s.", "BoltzTraP2, band interpolation and Boltzmann transport, 3 runs (7 atoms, 4 bands): from 3 s (396 irreducible k-points) to 5 s (58 irreducible k-points) on 4 vCPUs (AMD EPYC), summing to 12 s.", "Together these used 12 vCPU-minutes."]}}